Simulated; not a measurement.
{"formula": "La6Sn2TeSe3", "space_group": "C2/m", "property": "orbital make-up of the electronic states", "method": {"name": "r²SCAN+rVV10, with Löwdin's projections of the states", "program": "our DFT code", "known_error": "In our tests on 61 crystals, our DFT code and VASP agreed within 0.05 eV on a centre and 1 point on a share nine times in ten, but another choice of orbitals often changes a share by 10 to 60% of itself, and typically moves a centre by 0.1 eV, or by 0.3 for an early metal's d and 0.7 for a metal's p."}, "notes": ["Our DFT code projects the states on free atoms' orbitals, made orthogonal by Löwdin's method, and our own script averages over energy, so counts and shares are approximate.", "A shell's centre is the mean energy of the middle 80% of its filled states, over all its element's atoms, and its marks are the means around their 10% and 90% points. Its count includes its share of the bonds, so a formally empty shell has one too.", "Energies are from the Fermi level, and states are counted down to −12 eV, or −17 for La 5d, Sn 5s, Sn 5p, Te 5s, Te 5p and Se 4p. A shell may have gaps between its marks, so its centre is a mean and needn't be a level. Weight in a distant band can pull a mark far out, and the centre too.", "Densities of states are of both spins, and are converged to about 5%, except beside narrow peaks and in dips. Those at the Fermi level are averaged over about 0.1 eV, so beside a steep edge they take in its tail.", "The rest of the states lies in shells that aren't named, such as most elements' outer s, or in no orbital, as between the atoms. Most metals' empty p shells aren't projected on, so their neighbours' counts and shares take in part of that weight.", "The d shell of La is wide enough to take in part of the neighbours' states, so its weight in the filled states and at the Fermi level can be too high.", "The f shell of La is empty in the free atom, so its count is mixed in from other states, and its weight in the filled states and at the Fermi level depends much on the projection.", "These states are calculated without spin–orbit coupling, which would split Se 4p, Sn 5p and Te 5p."], "structure": {"cell": {"a": 19.431, "b": 4.489, "c": 8.914, "beta": 102.59}, "sites": [["La", "4i", 0.1655, 0, 0.5869], ["La", "4i", 0.1708, 0, 0.0827], ["La", "4i", 0.4995, 0, 0.2624], ["Sn", "4i", 0.3346, 0, 0.6691], ["Te", "2a", 0, 0, 0], ["Se", "2c", 0, 0, 0.5], ["Se", "4i", 0.3347, 0, 0.1655]], "relaxed_in": "r²SCAN+rVV10", "starting_structure": "a calculated one from the Alexandria database"}, "values": {"filled_shells": {"La 5d": {"electrons_per_atom": 2.0, "centre_eV": -2.63, "lower_mark_eV": null, "upper_mark_eV": -0.5}, "La 4f": {"electrons_per_atom": 0.2, "centre_eV": -1.93, "lower_mark_eV": -4.3, "upper_mark_eV": -0.2}, "Sn 5s": {"electrons_per_atom": 1.3, "centre_eV": -6.78, "lower_mark_eV": -7.0, "upper_mark_eV": -5.9}, "Sn 5p": {"electrons_per_atom": 3.0, "centre_eV": -1.28, "lower_mark_eV": -2.0, "upper_mark_eV": -0.7}, "Te 5s": {"electrons_per_atom": 1.6, "centre_eV": -11.99, "lower_mark_eV": -12.1, "upper_mark_eV": -11.9}, "Te 5p": {"electrons_per_atom": 4.4, "centre_eV": -3.69, "lower_mark_eV": -4.7, "upper_mark_eV": -3.2}, "Se 4p": {"electrons_per_atom": 4.5, "centre_eV": -4.12, "lower_mark_eV": -4.7, "upper_mark_eV": -3.4}}, "states_at_the_fermi_level_per_eV_per_atom": 0.38, "mean_states_per_eV_per_atom_in_ranges_from_the_fermi_level": {"−1.5 to 0 eV": 0.61, "−0.3 to 0 eV": 0.33, "0 to 0.3 eV": 0.41, "0 to 1.5 eV": 0.95}, "shares_at_the_fermi_level_percent": {"La 5d": 70, "La 4f": 12, "Sn 5p": 8, "Se 4p": 3, "Te 5p": 1, "the rest": 5}, "states_at_the_fermi_level_per_eV_per_atom_of_its_element": {"La 5d": 0.54, "La 4f": 0.094, "Sn 5s": 0.001, "Sn 5p": 0.19, "Te 5s": 0.002, "Te 5p": 0.061, "Se 4p": 0.05}}, "ground_state": {"method": "r²SCAN+rVV10", "program": "our DFT code", "energy_above_hull_meV_per_atom": 23, "magnetic_order": "none"}, "notes_on_the_results": {"notes": ["Part of La 5d lies far down, among the s bands, which pull its lower mark down to −7.4 eV, so that isn't given as a value.", "Within 1.5 eV of the Fermi level the density of states, per eV and atom and averaged over about 0.1 eV, is highest (3.63) at the upper end of that range. Within 1.5 eV of the Fermi level it is lowest (0.21) at −0.50 eV."]}, "run_times": {"this_property": ["Our DFT code, r²SCAN+rVV10 single point with density of states (12 atoms, 256 k-points, 1,800-point k-mesh for the density of states): 2.3 min on 16 vCPUs (AMD EPYC)."]}}